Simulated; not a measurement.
{"formula": "CaSiF6", "space_group": "R-3", "property": "band gap under pressure", "method": {"name": "r²SCAN, from cells of slightly less and more volume with the shape and atoms relaxed, at 0 K", "program": "dft", "known_error": "In our tests of r²SCAN on nine mostly stiff crystals without moments, the gap's dE/d ln V was on average 1.0 eV from the measured one and its dE/dP 7 meV per GPa, though a soft crystal's error per GPa can be many times that."}, "notes": ["The remaining notes are on the crystal's structure and ground state.", "The gap of a halide in r²SCAN is typically 25 to 35% too narrow, by our tests."], "structure": {"cell": {"a": 5.217, "c": 13.742}, "sites": [["Ca", "3a", 0, 0, 0], ["Si", "3b", 0, 0, 0.5], ["F", "18f", 0.0322, 0.2793, 0.5712]], "relaxed_in": "r²SCAN", "starting_structure": "a guess, made by putting other elements into another crystal's structure, and relaxing or resizing it with learned potentials"}, "values": {"gap_slope_with_pressure_meV_per_GPa": 268, "gap_slope_with_log_volume_eV": -2.35, "least_direct_gap_slope_with_log_volume_eV": -3.91, "hydrostatic_bulk_modulus_GPa": 8.8}, "ground_state": {"method": "r²SCAN", "program": "dft", "energy_above_hull_meV_per_atom": 0, "band_gap_eV": 8.74, "magnetic_order": "none"}, "notes_on_the_results": {"notes": ["With 2% less and more volume (steps of 0.02 in ln V), and the shape and atoms relaxed, the pressure changes by +0.19 and −0.17 GPa, which is a bulk modulus of 8.8 GPa. Each 1% of volume changes a by 0.55% and c by −0.10%.", "The r²SCAN gap changes by +46 meV when squeezed and by −47 meV when stretched, so dE/d ln V is −2.35 eV and dE/dP is 267.5 meV per GPa.", "The least direct gap changes by +78 meV when squeezed and by −78 meV when stretched, so its dE/d ln V is −3.91 eV and its dE/dP is 445.9 meV per GPa."]}, "run_times": {"this_property": ["r²SCAN relaxation in a fixed cell, 5 runs (8 atoms, 7×7×7 k-mesh): from 5 s (1 step) to 7 s (2 steps) on 16 vCPUs (AMD EPYC), summing to 32 s.", "r²SCAN single point with band energies, 3 runs (8 atoms, 98 k-points): from 4 s to 5 s (both of those: bands at 41 k-points) on 4 vCPUs (AMD EPYC), summing to 13 s.", "Together these used 9.4 vCPU-minutes."]}}